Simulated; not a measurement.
{"formula": "VMnGa2", "space_group": "P4/mmm", "property": "optical response and colour of a metal", "method": {"name": "r²SCAN", "program": "dft", "known_error": "In our tests on 21 metals, its reflectance near 633 nm missed the measured one by 4 percentage points in the median, but by 19 to 28 in copper, TiN and AuAl₂, and in an earlier test by 38 in VN."}, "notes": ["The spectrum is that of independent particles, without local fields or spin–orbit coupling. The free electrons' damping isn't calculated, but taken as 0.1 eV. The transitions between bands are smeared by 0.1 eV, and their lifetimes, which would smooth peaks and dips, are left out.", "A reflectance is a flat surface's at normal incidence, and the colour is that of its mirror reflection in daylight. They and ε are means over polarisations. The film is free-standing and has that mean ε, and the sunlight is AM1.5G. The sphere is far smaller than the wavelength, and a value for a range is a mean over photon energy.", "These are the figures of the magnetic order that is given, and can change much with that order. The plasma energy and colour can be far off if the moments are false.", "The lowest plasmon is taken as the first energy at which ε₁ rises through zero with an ε₂ under 2, or under 5 if that zero is sharp. The strongest peak of energy loss can lie far higher. Over 8 eV ε₁ often grazes zero, so the plasmon can be many eV wide, and another zero could have counted. Its energy hasn't been tested against measurement.", "The remaining notes are on the crystal's structure and ground state.", "r²SCAN can give a metal moments that are too large, or that the real one lacks, and can choose the wrong order."], "structure": {"cell": {"a": 2.678, "c": 7.718}, "sites": [["V", "1a", 0, 0, 0], ["Mn", "1b", 0, 0, 0.5], ["Ga", "2h", 0.5, 0.5, 0.2511]], "relaxed_in": "r²SCAN", "starting_structure": "a calculated one from the Alexandria database"}, "values": {"unscreened_plasma_energy_of_free_electrons_eV": 3.33, "least_unscreened_plasma_energy_over_polarisations_eV": 2.37, "polarisation_of_plasmon_and_onset": "across c", "lowest_plasmon_eV": 16.79, "interband_onset_eV": null, "reflectance_percent": {"450 nm": 47, "550 nm": 52, "633 nm": 53, "650 nm": 54}, "permittivity_at_633_nm": {"ε1": 1.2, "ε2": 21}, "interband_ε2": {"0.5 eV": 54, "0.75 eV": 44, "1 eV": 40, "1.25 eV": 36, "1.5 eV": 28, "2 eV": 20, "3 eV": 15, "5 eV": 13}, "colour_CIELAB": {"L*": 77, "a*": -1, "b*": 4, "C*": 5}, "sunlight_absorbed_by_an_opaque_piece_percent": 44, "daylight_through_a_10_nm_film_percent": 23, "width_of_hyperbolic_range_eV": 0.0, "absorption_of_a_small_sphere_in_water_um2_per_um3": {"400 to 700 nm": 14, "700 to 1350 nm": 4.7}, "mean_interband_ε2_from_800_to_2500_nm": 40}, "ground_state": {"method": "r²SCAN", "program": "dft", "energy_above_hull_meV_per_atom": 54, "magnetic_order": "antiferromagnetic"}, "notes_on_the_results": {"notes": ["The free electrons' plasma energy is 3.33 eV (3.7 across c and 2.4 along c). The plasmon is given for light polarised across c, where the crystal conducts best. That polarisation's ε₁ first rises through zero at 0.54 eV, but with an ε₂ of 48 that is too damped to count as a plasmon. The lowest zero that is sharp, or has little loss, is the plasmon at 16.79 eV.", "Up to 8 eV, the mean ε₂ of the transitions between bands has local peaks of 53 at 0.6 eV and 14 at 5.4 eV. For light polarised across c, the ε₂ of the transitions between bands is already over 1 at 0.3 eV, the lowest energy that is looked at, so no onset is given. A clear window, in which it stays under 1 just above the plasmon, is looked for only where the plasmon lies under 5 eV.", "At 633 nm, by axis, ε is 3.3 + 19i across c and −3.2 + 24i along c. Depending on the polarisation, it reflects 50% across c and 59% along c, a contrast of 9 points.", "The absorption of a small sphere of it in water has no strong, clear peak between 0.5 and 5 eV, but rises to 35 μm² per μm³ by 5 eV. The sphere's plasmon needs ε₁ near −3.5 and a small ε₂.", "From 1.53 eV to 3.31 eV, ε₁ is negative for one polarisation and positive for another, and that is the widest of several such stretches. But to count as hyperbolic it has to be larger in size than ε₂ in both, and no such range is 0.05 eV wide. Within that stretch it comes nearest at 2.32 eV, where ε is 3.6 + 18i across c and −4.2 + 20i along c."]}, "run_times": {"this_property": ["r²SCAN single point with independent-particle optics (8 atoms, 1,944 k-points, 972-point k-mesh for the optics, 110 bands, k·p interpolation between the k-points, spin-polarised): 67 s on 16 vCPUs (AMD EPYC)."]}}